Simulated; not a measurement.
{"formula": "Rb2GeS3", "space_group": "C2/m", "property": "point defect", "of": {"defect": "P on S's site", "site": ["S", "4g", 0, 0.2552, 0]}, "method": {"name": "HSE06 supercell at one k-point, with the atoms held where r²SCAN+rVV10 left them after a search in PBEsol, and corrected for its size", "program": "VASP 6.6.1, with our DFT code for the band gap and the permittivities, and pydefect 0.10.1 for the correction"}, "notes": ["Only the nearest neighbours are listed, so longer bonds may be left out.", "The remaining notes are on the crystal's structure and ground state.", "The gap in r²SCAN+rVV10 is typically 20 to 30% too narrow, by our tests."], "caution": "Some of these results are doubtful; see the notes after them.", "structure": {"cell": {"a": 13.328, "b": 6.864, "c": 9.581, "beta": 124.89}, "sites": [["Rb", "4i", 0.082, 0, 0.3626], ["Rb", "4i", 0.3059, 0, 0.1844], ["Ge", "4i", 0.3804, 0, 0.8144], ["S", "4g", 0, 0.2552, 0], ["S", "4i", 0.2035, 0, 0.7739], ["S", "4i", 0.3873, 0, 0.5949]], "relaxed_in": "r²SCAN+rVV10", "starting_structure": "a measured one from the Crystallography Open Database"}, "values": {"host_band_gap_eV": 3.39, "stable_charges": [1, 0, -1], "transition_levels": [{"charges": "+1/0", "above_valence_band_eV": 1.42, "below_conduction_band_eV": 1.97}, {"charges": "0/-1", "above_valence_band_eV": 1.74, "below_conduction_band_eV": 1.65}]}, "ground_state": {"method": "r²SCAN+rVV10", "program": "our DFT code", "energy_above_hull_meV_per_atom": 0, "magnetic_order": "none"}, "notes_on_the_results": {"notes": ["Charges from +1 to −1 were calculated, in a supercell of 48 atoms whose images lie 11.8 Å apart. There, at one mean-value k-point, away from Γ, VASP relaxed eleven defect structures with PBEsol, and then, with r²SCAN+rVV10, the best at each charge that the defect held. A relaxation stops, often at its first step in the second functional, once it is predicted to gain under 4 meV more in the first or 8 meV in the second, and that gain is counted. One that runs out of steps may have up to 50 meV left. The size correction (after Kumagai and Oba) uses a static permittivity of 6.2 to 7.6 by axis. Of three sites it is on the one that is lowest at a charge of −1, by 0.79 and 0.81 eV in PBEsol. Its other charges were started only there, and on another site its levels may differ.", "VASP then ran HSE06 on three of the defect's structures and on the perfect cell, with the atoms held. Those are the states that were stable in r²SCAN or might become so, and the hybrid hasn't tested any other charge. The valence-band top is the perfect cell's highest level, moved by r²SCAN's step from its k-point to the true top, and the gap of 3.4 eV is HSE06's by our DFT code.", "As the Fermi level rises through the gap, the defect's charge goes from +1 to 0, then −1. (+1/0) lies 1.42 eV above the valence-band top and 1.97 eV below the conduction-band bottom. (0/−1) lies 1.74 eV above the valence-band top and 1.65 eV below the conduction-band bottom.", "Counting from the valence-band top, the study from r²SCAN+rVV10's energies, in the same gap, has (+1/0) at 1.23 eV; (0/−1) at 1.75 eV.", "At a charge of −1, it has 2 Ge at 2.29 Å, where S had 2 Ge at 2.30 Å. At a charge of 0, with one unpaired electron and 70% of the atoms' spin on one P, it has 2 Ge at 2.33 Å, where S had 2 Ge at 2.30 Å. At a charge of +1, it has 1 S at 2.22 Å and 2 Ge at 2.27 to 2.42 Å, where S had 2 Ge at 2.30 Å, and lies 0.8 Å off the site, and 2 S atoms have moved 0.6 to 0.7 Å towards the defect's site.", "HSE06 often makes so wide a gap too narrow, by a few tenths of an eV or, in the widest, by over 2 eV, so levels may lie further from one edge or both than is given, and one just inside the true gap may be missed.", "The remaining notes are on the crystal's structure and ground state.", "Learned potentials relaxed some other structures of this formula and put them higher, and DFT didn't calculate them, so one may still be lower."], "on_the_method": {"known_error": "Only two deep acceptors' levels were checked, which were 0.06 and 0.13 eV deeper than measured."}}, "run_times": {"this_property": ["Our DFT code, r²SCAN single point, 2 runs (12 atoms): 7 s (30 k-points) and 13 s (108 k-points) on 4 vCPUs (AMD EPYC).", "Our DFT code, r²SCAN single point with band energies (12 atoms, 30 k-points, bands at 69 k-points): 7 s on 16 vCPUs (AMD EPYC).", "Our DFT code, r²SCAN single point with band energies (12 atoms, 30 k-points, bands at 11 k-points): 9 s on 4 vCPUs (AMD EPYC).", "Our DFT code, HSE06 single point with band energies (12 atoms, 30 k-points, bands at 2 k-points): 1.7 min on 16 vCPUs (Intel Xeon).", "Our DFT code, r²SCAN single point with band energies (12 atoms, 60 k-points, bands at 4 k-points): 12 s on 4 vCPUs (Intel Xeon).", "Our DFT code, r²SCAN DFPT Γ-point phonons, permittivity and Born charges with their ground state (12 atoms, 45 k-points, further k-points of its own for the field's response): 37 s on 16 vCPUs (Intel Xeon).", "pydefect, finite-size charge corrections, 12 runs: 2 to 3 s each on 4 vCPUs (AMD EPYC), summing to 27 s.", "Its runs, timed or not, include those on the perfect crystal, and the semilocal search for the defect's structures."]}}